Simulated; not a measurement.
{"formula": "YNiSn2", "space_group": "Cmcm", "property": "relaxed structure and formation energy", "method": {"name": "r²SCAN", "program": "dft", "known_error": "On alloys and other crystals with few anions or none in our tests, it missed measured formation enthalpies by 0.05 eV per atom and volumes by 1.5% on average. Its competing phases and elements may have used any of our builds. Put on one zero, their energies agreed within 0.13 meV per atom in nine of ten, but about one magnetic run in fifty ended in another state."}, "notes": ["A learned potential took the relaxation's first steps, and DFT finished it. No distortion of lower symmetry was looked for, except any that an order of spins or orbitals brings, so the crystal may be unstable against one.", "The values with spin–orbit coupling rest on a further run, with no atom moved. All the others leave it out.", "The hull is built from a list of measured and predicted phases of these elements, in the same method. Most of those were relaxed by a learned potential and then loosely by DFT, which in a few left the potential's cell as it was.", "In our tests the cohesive energies of 22 transition metals missed by 0.4 eV per atom on average, and a compound carries its elements' errors in proportion.", "The states at the Fermi level are averaged over about 0.1 eV.", "A label such as Sn1 counts that element's sites, in the structure's order.", "The formation energy is relative to hcp Y (ferromagnetic in r²SCAN, unlike the real metal; the moments lower that metal by about 40 meV per Y atom), ferromagnetic fcc Ni and grey Sn.", "r²SCAN puts grey tin, the reference for Sn, about 0.1 eV per atom too far below white tin, the metal (against the real difference in Mehl et al., arXiv:2010.07168). So a metal's formation energy can be about 0.1 eV too high for each Sn atom, as our fit to measured intermetallics also finds, with a wide scatter. That changes its energy above the hull only where elemental Sn is a competing phase."], "structure": {"cell": {"a": 4.276, "b": 18.65, "c": 4.387}, "sites": [["Y", "4c", 0, 0.1101, 0.25], ["Ni", "4c", 0, 0.3234, 0.25], ["Sn", "4c", 0, 0.4537, 0.25], ["Sn", "4c", 0, 0.7483, 0.25]], "relaxed_in": "r²SCAN", "before_relaxation": {"source": "a guess, made by putting other elements into a known structure and scaling its cell", "space_group": "Cmcm", "cell": {"a": 4.404, "b": 17.761, "c": 4.422}, "sites": [["Y", "4c", 0, 0.1097, 0.25], ["Ni", "4c", 0, 0.3171, 0.25], ["Sn", "4c", 0, 0.4528, 0.25], ["Sn", "4c", 0, 0.7494, 0.25]]}}, "values": {"formation_energy_eV_per_atom": -0.54, "energy_above_hull_meV_per_atom": 60, "cohesive_energy_eV_per_atom": 4.36, "band_gap_eV": 0.0, "states_at_fermi_level_per_eV_per_atom": 0.41, "unenhanced_sommerfeld_coefficient_mJ_per_K2_per_mol_of_atoms": 0.96, "density_g_per_cm3": 7.31, "volume_Å3_per_atom": 21.86, "magnetic_order": "none", "formation_energy_with_spin_orbit_eV_per_atom": -0.54, "band_gap_with_spin_orbit_eV": 0.0, "states_at_fermi_level_with_spin_orbit_per_eV_per_atom": 0.4, "dimensions_of_bonding": 3, "is_polar": false, "nearest_neighbours_Å": {"Ni–Sn": 2.43, "Y–Sn": 3.29}, "neighbours": {"Y": "10 Sn at 3.29 to 3.62 Å and 4 Ni at 3.30 Å", "Ni": "5 Sn (1 at 2.43, 2 at 2.56 and 2 at 2.57 Å) and 4 Y at 3.30 Å", "Sn1": "1 Ni at 2.43 Å, 2 Sn at 2.79 Å and 6 Y (4 at 3.29 and 2 at 3.62 Å)", "Sn2": "4 Ni (2 at 2.56 and 2 at 2.57 Å), 4 Sn at 3.06 Å and 4 Y (2 at 3.35 and 2 at 3.43 Å) [distorted cuboctahedron]"}, "lowest_mixture_of_other_formulas": [{"formula": "Y2NiSn4", "space_group": "Pnma", "share_of_atoms": 0.618, "formation_energy_eV_per_atom": -0.607, "structure_is_by_analogy": true}, {"formula": "YNiSn", "space_group": "Pnma", "share_of_atoms": 0.221, "formation_energy_eV_per_atom": -0.708, "structure_is_from": "the Materials Project"}, {"formula": "Ni6Sn5", "space_group": "C2/c", "share_of_atoms": 0.162, "formation_energy_eV_per_atom": -0.226, "structure_is_from": "our own calculations"}], "energy_above_that_mixture_meV_per_atom": 27}, "notes_on_the_results": {"notes": ["The crystal lies 60 meV per atom above another structure of this formula, one from the Materials Project in space group Pnma. That structure has a formation energy of −0.600 eV per atom and 21.6 Å³ per atom, and is listed with 48 atoms in its primitive cell. On its own mesh of k-points, that structure's gap is zero in r²SCAN. The Materials Project or the COD lists a sample in that space group.", "The relaxed crystal is itself among the listed phases, one built by analogy.", "No lower state came from starting with parallel or opposed spins."]}, "run_times": {"relaxation_and_ground_state": ["The learned potential PET-OMat, first guess at the structure, which DFT may not use (8 atoms): 8 s on 4 vCPUs (Intel Xeon).", "r²SCAN single point, 9 runs (8 atoms): from 13 s (200 k-points, light settings) to 38 s (560 k-points) on 4 vCPUs (Intel Xeon), summing to 3.5 min.", "r²SCAN single point, 4 runs (16 atoms, spin-polarised, light settings): from 20 s (100 k-points) to 50 s (144 k-points) on 16 vCPUs (Intel Xeon), summing to 2.1 min.", "r²SCAN relaxation (8 atoms, 280 k-points, 6 steps): 24 s on 16 vCPUs (Intel Xeon).", "r²SCAN single point with band energies (8 atoms, 270 k-points, bands at 238 k-points): 15 s on 16 vCPUs (Intel Xeon).", "r²SCAN single point with density of states (8 atoms, 100 k-points, 800-point k-mesh for the density of states): 24 s on 4 vCPUs (Intel Xeon).", "r²SCAN+SOC single point with density of states (8 atoms, 100 k-points, 800-point k-mesh for the density of states): 36 s on 16 vCPUs (Intel Xeon).", "Together these used 70 vCPU-minutes."]}}